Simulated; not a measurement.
{"formula": "BaSm2PtO5", "space_group": "P4/mbm", "property": "point defect", "of": {"defect": "O vacancy", "site": ["O", "2b", 0, 0, 0.5]}, "method": {"name": "r²SCAN supercell at one k-point, searched from several starting structures in PBEsol, corrected for its size, and set against HSE06's band edges", "program": "VASP 6.6.1, with our DFT code for the band edges and the permittivity, and pydefect 0.10.1 for the correction", "known_error": "Seven anion vacancies' levels were 0.6 eV from measured ones on average; formation energies were 0.5 eV off for Schottky and Frenkel pairs, nearly all in halides, and a like calculation of neutral oxygen vacancies was 0.8 eV off."}, "notes": ["The remaining notes are on the crystal's structure and ground state.", "Sm is calculated as trivalent, with its 4f electrons held in the core, so their moment and levels are left out. Its PAW file is pslibrary's, regenerated with an added f projector that was set by agreement with VASP.", "Sm's empty 4f level may really lie below the conduction band, and narrow the gap.", "The gap in r²SCAN is usually too narrow, unless a real 4f level lies inside it.", "With spin–orbit coupling a gap in r²SCAN is usually too narrow, so it needn't be nearer the real one than the gap without.", "The ground state's values with spin–orbit coupling are our DFT code's without it, plus the changes that VASP finds in r²SCAN, since our DFT code can't add it with our PAW files that hold 4f electrons in the core."], "caution": "Some of these results are doubtful; see the notes after them.", "values": {"host_band_gap_eV": 3.9, "stable_charges": [2, 0], "further_charges_may_be_stable": true, "transition_levels": [{"charges": "+2/0", "above_valence_band_eV": 1.76, "below_conduction_band_eV": 2.14}], "formation_energy_with_fermi_level_at_valence_band_top_eV": {"+2": -1.36, "+1": 1.26, "0": 2.17}, "formation_energy_with_fermi_level_in_mid_gap_eV": 2.17, "growth_for_these_energies": {"favours_the_defect": "most", "chemical_potentials_from_elements_at_0_K_eV": {"O": -1.92}, "in_equilibrium_with": ["elemental Pt", "solid BaSm₂O₄ from the Materials Project"]}, "opposite_growth": {"chemical_potentials_from_elements_at_0_K_eV": {"O": -1.1}, "in_equilibrium_with": ["O₂ gas at 1000 K and 1 bar"], "adds_to_formation_energy_eV": 0.82}}, "structure": {"cell": {"a": 6.683, "c": 5.915}, "sites": [["Ba", "2a", 0, 0, 0], ["Sm", "4h", 0.1734, 0.6734, 0.5], ["Pt", "2d", 0, 0.5, 0], ["O", "2b", 0, 0, 0.5], ["O", "8k", 0.3603, 0.8603, 0.256]], "relaxed_in": "r²SCAN", "starting_structure": "a measured one from the Crystallography Open Database"}, "ground_state": {"method": "r²SCAN", "program": "our DFT code", "energy_above_hull_meV_per_atom": 0, "magnetic_order_without_4f_moments": "none"}, "notes_on_the_results": {"notes": ["Charges from +2 to 0 were calculated, in a supercell of 72 atoms whose images lie 11.1 Å apart. There, at one mean-value k-point, away from Γ, VASP relaxed eight defect structures with PBEsol, and then, with r²SCAN, the best at each charge that the defect held. A relaxation stops, often at its first step in the second functional, once it is predicted to gain under 4 meV more in the first or 8 meV in the second, and that gain is counted. One that runs out of steps may have up to 50 meV left. The size correction (after Kumagai and Oba) uses a static permittivity of 23 to 24 by axis. Of two sites it is on the one that is lowest at a charge of +2, by 1.75 eV in PBEsol. Its other charges were started only there, and on another site its levels may differ.", "Aligned by the mean electrostatic potential, HSE06's valence-band top lies 0.82 eV below r²SCAN's, and its conduction-band bottom 0.17 eV above r²SCAN's, whose gap is 2.91 eV with the supercell's settings. These values leave out spin–orbit coupling, which narrows the ground state's gap by 0.14 eV. The 4f electrons of Sm are held in the core, so any band edge, level or trapping that they would bring is left out. Unless it is said below, a deep level stays put while those edges move, so its depth changes by that edge's shift.", "The level (+2/0) takes more than one electron at once (negative U), and there the charge +1 lies 0.85 eV higher.", "At a charge of +2, its 4 nearest Sm (at first 2.47 Å away) move about 0.15 Å outwards, its 2 nearest Ba (at first 2.96 Å away) move about 0.1 Å outwards, and its 8 nearest O (at first 2.96 Å away) move about 0.15 Å inwards. At a charge of 0, one O atom nearby moves 2.8 Å, into the empty site (so that the vacancy is then on that atom's site), and then has 4 Sm at 2.43 to 2.53 Å, 2 Ba at 2.89 to 3.10 Å and 4 O at 2.92 to 2.96 Å.", "No run was made at a negative charge, since the search stops where PBEsol shows no level of the defect's own for more electrons, so such a state isn't ruled out.", "O₂ is taken as no richer than at 1000 K and 1 bar, and all else is at 0 K. With the Fermi level less than 0.68 eV above the valence-band top its energy is below zero, so it would form until it had pushed the Fermi level back.", "At a charge of 0 the vacancy has moved from the site that is named to a neighbouring one, which may be of another kind. Only the nearest neighbours are listed, so longer bonds may be left out. In such a compound of Pt, HSE06's gap may be too wide as well as too narrow, and the levels' depths err with it. The edges' error also passes into the formation energies of charged states, and of those with a shallow or localised carrier.", "The remaining notes are on the crystal's structure and ground state.", "The ground state's band edges weren't searched for again with spin–orbit coupling, so its gap with that may be too wide."]}, "run_times": {"this_property": ["Our DFT code, r²SCAN single point (18 atoms, 36 k-points): 8 s on 4 vCPUs (AMD EPYC).", "Our DFT code, HSE06 single point with band energies (18 atoms, 36 k-points, bands at 3 k-points): 2.1 min on 16 vCPUs (AMD EPYC).", "Our DFT code, r²SCAN single point with band energies (18 atoms, 5×5×5 k-mesh, bands at 4 k-points): 15 s on 4 vCPUs (AMD EPYC).", "Our DFT code, r²SCAN DFPT Γ-point phonons, permittivity and Born charges with their ground state (18 atoms, 36 k-points, 128-point k-mesh for the field's response in a reduced basis): 4.1 min on 16 vCPUs (AMD EPYC).", "pydefect, finite-size charge corrections, 8 runs: 2 to 3 s each on 4 vCPUs, summing to 17 s.", "Its runs, timed or not, include those on the perfect crystal, and any on an element, but not those behind its hull of competing phases."]}}